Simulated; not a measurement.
{"formula": "CsPb2MnBr8", "space_group": "P-1", "property": "electric field gradients and quadrupole couplings", "method": {"name": "r²SCAN+U+rVV10 (U = 1.7 eV on Mn)", "program": "dft", "known_error": "In our tests on 74 crystals, none a known magnet or with a U, 83 quadrupole couplings lay typically 10% from the measured ones, but small ones can be far off, and in four salts with nearly degenerate d orbitals Fe's Mössbauer splittings were mostly 1.6 to 3 times too large."}, "notes": ["The gradients are for atoms at rest. Vzz is the tensor's principal value of largest size. A coupling is the size of eQVzz/h, for the isotope's tabulated quadrupole moment Q (Stone, IAEA, INDC(NDS)-0833, 2021). A site's number counts its element's sites in the structure's order.", "Spin–orbit coupling is left out, which can move the gradients at and beside Pb. In our tests it moved some heavy elements' by next to nothing, and Bi's in Bi₂Se₃ by over half.", "We haven't compared a gradient at Pb with measurement, so the known error doesn't cover it.", "The gradients are those of the magnetic state, whose order, uneven filling of the orbitals or slight distortion can give a site a gradient or an asymmetry that the structure's symmetry forbids. Where it makes a site's atoms differ, the largest is given. An NQR line leaves out the hyperfine field of that order, which would split it.", "The remaining notes are on the crystal's structure and ground state.", "r²SCAN+U+rVV10 can choose the wrong magnetic order, or give one to a crystal that really has none."], "caution": "Some of these results are doubtful; see the notes after them.", "values": {"sites": {"Cs": {"Vzz_1e21_V_per_m2": -2.9, "asymmetry": 0.68, "isotope": "133Cs", "quadrupole_coupling_size_MHz": 0.241, "highest_NQR_line_MHz": 0.049}, "Pb": {"Vzz_1e21_V_per_m2": 11.9, "asymmetry": 0.87}, "Mn": {"Vzz_1e21_V_per_m2": 0.95, "asymmetry": 0.6, "isotope": "55Mn", "quadrupole_coupling_size_MHz": 7.59, "highest_NQR_line_MHz": 2.15}, "Br1": {"Vzz_1e21_V_per_m2": -20.3, "asymmetry": 1.0, "isotope": "79Br", "quadrupole_coupling_size_MHz": 152, "highest_NQR_line_MHz": 87.5}, "Br2": {"Vzz_1e21_V_per_m2": 17.9, "asymmetry": 0.15, "Vzz_axis": "towards a neighbouring Mn", "isotope": "79Br", "quadrupole_coupling_size_MHz": 134, "highest_NQR_line_MHz": 67.0}, "Br3": {"Vzz_1e21_V_per_m2": 20.4, "asymmetry": 0.13, "Vzz_axis": "towards a neighbouring Mn", "isotope": "79Br", "quadrupole_coupling_size_MHz": 152, "highest_NQR_line_MHz": 76.2}, "Br4": {"Vzz_1e21_V_per_m2": -12.0, "asymmetry": 0.89, "Vzz_axis": "at 89° to its shortest bond (to Pb)", "isotope": "79Br", "quadrupole_coupling_size_MHz": 89.8, "highest_NQR_line_MHz": 50.5}}}, "structure": {"cell": {"a": 7.012, "b": 7.069, "c": 8.407, "alpha": 72.07, "beta": 87.49, "gamma": 87.43}, "sites": [["Cs", "1a", 0, 0, 0], ["Pb", "2i", 0.4566, 0.5151, 0.7378], ["Mn", "1g", 0, 0.5, 0.5], ["Br", "2i", 0.0238, 0.5497, 0.7938], ["Br", "2i", 0.2626, 0.2226, 0.578], ["Br", "2i", 0.2482, 0.766, 0.3874], ["Br", "2i", 0.4863, 0.2154, 0.0625]], "relaxed_in": "r²SCAN+U+rVV10 (U = 1.7 eV on Mn)", "starting_structure": "a calculated one from the Alexandria database"}, "ground_state": {"method": "r²SCAN+U+rVV10", "program": "dft", "energy_above_hull_meV_per_atom": 46, "magnetic_order": "ferromagnetic", "kind_of_order_is_decided_in_this_method": false}, "notes_on_the_results": {"notes": ["By Löwdin's projections, Br1's p orbital along the axis of Vzz holds 1.90 electrons, and the two across it 1.75 each on average; Br2's p orbital along the axis of Vzz holds 1.73 electrons, and the two across it 1.84 each on average; Br3's p orbital along the axis of Vzz holds 1.71 electrons, and the two across it 1.84 each on average. These counts move charge from anions to cations, so they compare only between sites with like neighbours, and to about 0.03 electron. In our tests an imbalance of under 0.2 electron followed the gradient poorly.", "At Cs, Pb and Mn, a coarser mesh of k-points may change the gradient by up to a quarter, or by 0.04 × 10²¹ V/m² where it is small.", "Where the asymmetry is near 1, Vzz's sign and axis say little.", "The remaining notes are on the crystal's structure and ground state.", "The magnetic order is undecided, since the lowest states are too close to rank with confidence.", "The electrons with a U may settle in several states, and this is the lowest that a search found in this cell.", "The ground state's Fermi level lies about 0.4 eV below a gap of about 2.7 eV, with 1 hole between them for every 12 atoms.", "The crystal comes out as a metal with its U, which suits insulators: a U favours moments, and an order of charges or orbitals that would open a gap can be missed."]}, "run_times": {"this_property": ["r²SCAN+U+rVV10 single point with electric field gradients, 2 runs (12 atoms, spin-polarised): 75 s (240 k-points) and 2.4 min (480 k-points) on 16 vCPUs.", "r²SCAN+U+rVV10 single point (12 atoms, 240 k-points, spin-polarised): 90 s on 16 vCPUs (Intel Xeon).", "Together these used 83 vCPU-minutes."]}}